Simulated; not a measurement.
{"formula": "Ga2SbP", "space_group": "I-42d", "property": "band gap", "method": {"name": "HSE06, without phonons or spin–orbit coupling, but for the values that name the coupling", "program": "dft", "known_error": "In our tests on 150 semiconductors to which it gave 1 to 4 eV, HSE06 missed the measured gap by 0.3 eV on average, and was up to about 1 eV too narrow in ionic ones."}, "notes": ["The change that spin–orbit coupling makes to the gap is from HSE06 made self-consistent with it.", "In our tests on 16 gaps under 4 eV, HSE06 with the coupling was 0.2 eV narrower than measured on average, and it can be 1 eV narrower in an ionic crystal.", "Coordinates of k are in the reciprocal axes of the conventional cell."], "structure": {"cell": {"a": 5.795, "c": 11.493}, "sites": [["Ga", "8d", 0.2872, 0.25, 0.125], ["Sb", "4a", 0, 0, 0], ["P", "4b", 0, 0, 0.5]], "relaxed_in": "r²SCAN", "starting_structure": "a calculated one from the Alexandria database"}, "values": {"band_gap_eV": 1.6, "gap_type": "indirect, but nearly direct", "valence_top_at": "Γ", "conduction_bottom_at": "zone-boundary point k = (0.5, 0.5, 0)", "least_direct_gap_eV": 1.61, "least_direct_gap_at": "Γ", "band_gap_with_spin_orbit_eV": 1.48, "least_direct_gap_with_spin_orbit_eV": 1.5}, "ground_state": {"method": "r²SCAN", "program": "dft", "energy_above_hull_meV_per_atom": 37, "band_gap_eV": 1.23, "band_gap_with_spin_orbit_eV": 1.13, "magnetic_order": "none"}, "run_times": {"this_property": ["HSE06 single point with band energies (8 atoms, 75 k-points, bands at 3 k-points): 39 s on 16 vCPUs (AMD EPYC).", "HSE06 single point (8 atoms, 16 k-points): 8 s on 16 vCPUs (AMD EPYC).", "HSE06+SOC single point (8 atoms, 16 k-points): 45 s on 16 vCPUs (AMD EPYC).", "Together these used 25 vCPU-minutes."]}}